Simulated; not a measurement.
{"formula": "ZrVCo", "space_group": "Amm2", "property": "orbital make-up of the electronic states", "method": {"name": "r²SCAN, with Löwdin's projections of the states", "program": "our DFT code", "known_error": "In our tests on 61 crystals, our DFT code and VASP agreed within 0.05 eV on a centre and 1 point on a share nine times in ten, but another choice of orbitals often changes a share by 10 to 60% of itself, and typically moves a centre by 0.1 eV, or by 0.3 for an early metal's d and 0.7 for a metal's p."}, "notes": ["Our DFT code projects the states on free atoms' orbitals, made orthogonal by Löwdin's method, and our own script averages over energy, so counts and shares are approximate.", "A shell's centre is the mean energy of the middle 80% of its filled states, over all its element's atoms, and its marks are the means around their 10% and 90% points. Its count includes its share of the bonds, so a formally empty shell has one too.", "Energies are from the Fermi level, and states are counted down to −12 eV, or −17 for Zr 4d and V 3d. A shell may have gaps between its marks, so its centre is a mean and needn't be a level. Weight in a distant band can pull a mark far out, and the centre too.", "Densities of states are of both spins, and are converged to about 5%, except beside narrow peaks and in dips. Those at the Fermi level are averaged over about 0.1 eV, so beside a steep edge they take in its tail.", "The rest of the states lies in shells that aren't named, such as most elements' outer s, or in no orbital, as between the atoms. Most metals' empty p shells aren't projected on, so their neighbours' counts and shares take in part of that weight.", "The remaining notes are on the crystal's structure and ground state.", "r²SCAN puts the magnetic metals Cr, Fe and Co too low in energy beside many of their compounds, so one that has been made can seem unstable, most of all where that element is among its competing phases."], "caution": "The crystal's structure or ground state is in some doubt; see the notes after the results.", "structure": {"cell": {"a": 8.005, "b": 5.104, "c": 8.799}, "sites": [["Zr", "4c", 0.1964, 0, 0], ["Zr", "4c", 0.3221, 0, 0.3307], ["V", "4c", 0.2636, 0, 0.6633], ["V", "4d", 0, 0.2461, 0.2571], ["Co", "2a", 0, 0, 0.5032], ["Co", "2b", 0.5, 0, 0.8369], ["Co", "4e", 0.5, 0.2459, 0.08]], "relaxed_in": "r²SCAN", "starting_structure": "a calculated one from the Materials Project"}, "values": {"filled_shells": {"Zr 4d": {"electrons_per_atom": 3.2, "centre_eV": -1.98, "lower_mark_eV": -3.9, "upper_mark_eV": -0.5}, "V 3d": {"electrons_per_atom": 4.0, "centre_eV": -1.56, "lower_mark_eV": -3.3, "upper_mark_eV": -0.4}, "Co 3d": {"electrons_per_atom": 7.8, "centre_eV": -2.13, "lower_mark_eV": -3.4, "upper_mark_eV": -0.8}}, "states_at_the_fermi_level_per_eV_per_atom": 0.79, "mean_states_per_eV_per_atom_in_ranges_from_the_fermi_level": {"−1.5 to 0 eV": 1.3, "−0.3 to 0 eV": 0.9, "0 to 0.3 eV": 0.94, "0 to 1.5 eV": 1.13}, "shares_at_the_fermi_level_percent": {"V 3d": 37, "Co 3d": 29, "Zr 4d": 23, "the rest": 11}, "states_at_the_fermi_level_per_eV_per_atom_of_its_element": {"Zr 4d": 0.55, "V 3d": 0.87, "Co 3d": 0.68}}, "ground_state": {"method": "r²SCAN", "program": "our DFT code", "energy_above_hull_meV_per_atom": 61, "magnetic_order": "antiferromagnetic"}, "notes_on_the_results": {"notes": ["Within 1.5 eV of the Fermi level the density of states, per eV and atom and averaged over about 0.1 eV, is highest (1.71) at the lower end of that range. Within 1.5 eV of the Fermi level it is lowest (0.79) at the Fermi level.", "The remaining notes are on the crystal's structure and ground state.", "Learned potentials relaxed some other structures of this formula and put them higher, and DFT didn't calculate them, so one may still be lower.", "DFT often gives a metal weak moments that the real one lacks, so this one's may not be real.", "In its magnetic order, a distortion strains the crystal by up to 0.2%, which is averaged out in the structure that is given."]}, "run_times": {"this_property": ["Our DFT code, r²SCAN single point with density of states (24 atoms, 140 k-points, 832-point k-mesh for the density of states, spin-polarised): 18 min on 16 vCPUs (AMD EPYC)."]}}